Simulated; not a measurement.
{"material": "amorphous Al₅₁Si₄₉ oxynitride with 37% N", "family": "silicate glasses and oxynitrides", "design": {"base": "Si", "second": "Al", "second_percent": 51, "third": null, "third_percent": 0, "fourth": null, "fourth_percent": 0, "nitrogen": 37}, "nominal_atomic_percent": {"Al": 20.63, "N": 22.04, "O": 37.52, "Si": 19.82}, "method": "One cell of this glass, which learned potentials quenched from the melt and DFT then relaxed. One cell's values scatter about the glass's. Springs kept the hot anions from pairing. So fast a quench leaves more disorder than a real glass has, and the composition may really crystallise or unmix. VASP then calculated the cells in r²SCAN+rVV10 at one k-point, without spin. A learned potential proposes how the ions follow a strain or a field, and directions in which it slides are pinned. That can leave one cell's modulus a fifth too high. The moduli are Voigt's averages, an upper bound. Neighbours are counted within 1.32 times the cation's usual distance to its three nearest anions, and their means are over the cations. The mean bond length averages each kind of bond's median. The formation energy is from the elements' crystals and molecules, with no correction. The electrons' responses are plain r²SCAN's. The spectrum is of independent electrons on a finer mesh, with the empty bands raised by HSE06's shift. Tauc's line is fitted where α is 30,000 to 200,000 per cm, and no gap is given where it ends well below the cells' lowest transitions. The index is at 633 nm, from ε∞ in a finite field, with that spectrum's dispersion.", "check_against_measurements": {"summary": "Against measurements on dense films and bulk glasses of oxides and oxynitrides, this method's mean error, and its root-mean-square error in a change, were: density 1% low and 5% (45 cases); Young's modulus 18% low and 21% (29 cases); index 1% high and 3% (34 cases); dielectric constant κ 3% low and 37% (76 cases); Tauc gap 13% low and 23% (31 cases, and 1 with no value). Over amorphous materials of all sorts, they were 1% high and 2% for 50 bond lengths, and 1% high and 13% for 53 coordination numbers. No formation energy or thermal conductivity was compared.", "properties": {"density": {"bar": "met", "least_change_taken_as_resolved": "12%"}, "Young's modulus": {"bar": "missed, with an error in a change of 21% (23% among films), against a bar of 11% and 64% for predicting no change", "least_change_taken_as_resolved": "26%"}, "refractive index": {"bar": "missed, with an error in a change of 4.1% among films, against a bar of 3.5% and 19% for predicting no change", "least_change_taken_as_resolved": "7%"}, "dielectric constant κ": {"bar": "missed, with an error in a change of 37% (45% among films), against a bar of 15% and 90% for predicting no change", "least_change_taken_as_resolved": "57%"}, "Tauc gap": {"bar": "missed, with an error in a change of 23%, against a bar of 9% and 39% for predicting no change", "least_change_taken_as_resolved": "26%"}, "mean bond length": {"bar": "missed, with an error in a change of 2.7% among films, against a bar of 2% and 22% for predicting no change", "least_change_taken_as_resolved": "4%"}, "mean coordination number": {"bar": "missed, with an error in a change of 13% (15% among films), against a bar of 10% and 69% for predicting no change", "least_change_taken_as_resolved": "17%"}}}, "atoms_in_the_cell": {"Al": 20, "N": 22, "O": 37, "Si": 20}, "density_g_per_cm3": 2.811, "youngs_modulus_gpa": 151.855, "mean_coordination": 4.125, "mean_bond_length_angstrom": 1.756, "formation_energy_ev_per_atom": -2.288, "static_dielectric_constant": 6.974, "refractive_index": 1.745, "tauc_gap_ev": 5.098, "bulk_modulus_gpa": 103.076, "shear_modulus_gpa": 60.526, "electronic_dielectric_constant": 2.983, "hse06_gap_between_levels_at_gamma_ev": 4.193, "failures": [], "structure_from_the_learned_potential": {"cubic_cell_side_angstrom": 10.587, "positions_angstrom": {"Al": [[2.057, 8.231, 7.496], [1.337, 3.05, 7.647], [5.014, 6.206, 7.964], [7.543, 6.557, 7.458], [6.432, 2.925, 9.844], [6.368, 9.121, 8.956], [2.437, 6.364, 1.389], [10.202, 1.536, 5.574], [2.666, 5.078, 9.247], [10.429, 0.438, 0.216], [3.175, 10.419, 8.432], [4.653, 8.621, 6.865], [0.58, 9.407, 4.006], [5.5, 0.962, 2.627], [3.525, 8.872, 2.686], [1.607, 8.596, 0.073], [9.012, 3.599, 1.118], [4.69, 2.147, 4.879], [2.856, 0.559, 1.146], [7.557, 1.186, 7.9]], "N": [[3.159, 2.352, 1.21], [6.172, 7.604, 8.053], [4.984, 2.821, 3.114], [2.919, 9.64, 6.65], [9.251, 1.863, 4.075], [7.351, 3.065, 7.951], [1.0, 6.249, 2.389], [5.923, 3.898, 0.799], [3.562, 6.971, 7.045], [10.31, 4.733, 0.5], [9.808, 9.909, 2.786], [2.034, 3.315, 9.588], [3.786, 5.163, 1.826], [7.253, 0.678, 2.091], [0.928, 6.884, 7.038], [9.17, 7.001, 2.231], [7.965, 3.657, 2.589], [10.131, 4.714, 4.092], [4.441, 5.36, 9.443], [10.522, 7.959, 0.371], [0.006, 7.746, 4.609], [10.296, 3.392, 8.548]], "O": [[5.722, 8.966, 5.561], [2.909, 8.092, 1.202], [8.477, 5.53, 8.495], [6.265, 5.336, 6.922], [4.762, 2.598, 9.328], [6.449, 9.423, 0.08], [1.347, 10.308, 0.82], [3.145, 1.443, 5.056], [6.514, 0.722, 6.626], [2.209, 9.51, 3.525], [10.504, 0.124, 9.109], [3.155, 0.753, 9.937], [2.091, 5.287, 5.071], [10.282, 9.057, 7.06], [4.48, 7.578, 3.353], [7.897, 10.185, 4.592], [2.127, 3.448, 3.399], [1.898, 6.236, 10.288], [7.158, 1.214, 9.885], [8.134, 3.559, 10.2], [5.576, 0.68, 4.349], [5.635, 6.633, 1.084], [8.681, 7.101, 6.328], [2.233, 8.979, 9.074], [2.08, 1.347, 7.435], [9.278, 0.986, 7.015], [0.783, 0.224, 5.287], [4.859, 9.82, 8.303], [7.996, 9.949, 8.338], [2.325, 4.627, 7.511], [7.792, 3.801, 5.357], [5.254, 3.168, 6.094], [10.303, 2.21, 0.537], [8.923, 10.016, 0.485], [0.738, 2.998, 5.785], [5.998, 5.273, 3.34], [4.233, 10.434, 2.022]], "Si": [[0.388, 3.476, 10.127], [8.695, 3.971, 8.682], [6.484, 10.333, 5.362], [7.378, 0.059, 0.502], [6.301, 3.888, 2.463], [6.648, 3.788, 6.53], [8.785, 3.547, 4.068], [10.446, 6.351, 1.067], [9.527, 8.628, 1.618], [5.052, 6.327, 2.587], [3.445, 3.484, 2.412], [10.186, 7.587, 6.238], [8.553, 0.419, 3.319], [5.032, 5.258, 0.388], [2.301, 0.472, 5.987], [1.117, 4.106, 4.513], [9.58, 10.195, 7.93], [3.391, 2.392, 10.109], [2.244, 5.962, 6.53], [10.318, 6.478, 3.496]]}}, "structure_relaxed_by_dft": {"cubic_cell_side_angstrom": 10.574, "positions_angstrom": {"Al": [[2.055, 8.217, 7.484], [1.343, 3.043, 7.64], [5.012, 6.195, 7.957], [7.53, 6.554, 7.446], [6.422, 2.92, 9.83], [6.345, 9.112, 8.96], [2.441, 6.365, 1.398], [10.188, 1.536, 5.579], [2.657, 5.08, 9.233], [10.413, 0.435, 0.23], [3.163, 10.416, 8.414], [4.663, 8.605, 6.877], [0.576, 9.405, 3.999], [5.497, 0.964, 2.61], [3.527, 8.872, 2.682], [1.606, 8.586, 0.063], [8.999, 3.587, 1.115], [4.681, 2.132, 4.871], [2.844, 0.561, 1.145], [7.537, 1.179, 7.898]], "N": [[3.162, 2.356, 1.205], [6.16, 7.598, 8.045], [4.98, 2.82, 3.112], [2.922, 9.618, 6.635], [9.25, 1.867, 4.07], [7.334, 3.061, 7.935], [0.996, 6.241, 2.382], [5.916, 3.887, 0.801], [3.564, 6.96, 7.038], [10.286, 4.728, 0.495], [9.8, 9.899, 2.77], [2.028, 3.313, 9.573], [3.794, 5.166, 1.839], [7.253, 0.683, 2.087], [0.928, 6.866, 7.029], [9.157, 6.996, 2.22], [7.962, 3.654, 2.589], [10.122, 4.717, 4.098], [4.433, 5.355, 9.44], [10.506, 7.955, 0.361], [0.012, 7.743, 4.6], [10.281, 3.388, 8.527]], "O": [[5.717, 8.946, 5.555], [2.908, 8.088, 1.202], [8.45, 5.527, 8.5], [6.258, 5.335, 6.907], [4.761, 2.592, 9.307], [6.417, 9.415, 0.097], [1.34, 10.294, 0.825], [3.137, 1.43, 5.041], [6.504, 0.72, 6.614], [2.207, 9.515, 3.517], [10.48, 0.13, 9.108], [3.144, 0.755, 9.924], [2.101, 5.284, 5.06], [10.266, 9.042, 7.058], [4.485, 7.583, 3.35], [7.896, 10.172, 4.582], [2.125, 3.438, 3.396], [1.894, 6.227, 10.289], [7.147, 1.203, 9.862], [8.123, 3.534, 10.182], [5.571, 0.672, 4.331], [5.656, 6.624, 1.092], [8.674, 7.076, 6.311], [2.225, 8.972, 9.056], [2.08, 1.339, 7.426], [9.258, 0.988, 7.016], [0.77, 0.217, 5.29], [4.847, 9.816, 8.304], [7.976, 9.924, 8.333], [2.327, 4.614, 7.499], [7.786, 3.8, 5.353], [5.237, 3.169, 6.076], [10.285, 2.207, 0.539], [8.903, 9.988, 0.481], [0.744, 2.996, 5.783], [6.0, 5.269, 3.354], [4.232, 10.426, 2.011]], "Si": [[0.382, 3.475, 10.11], [8.68, 3.964, 8.668], [6.478, 10.315, 5.349], [7.365, 0.056, 0.503], [6.302, 3.882, 2.467], [6.635, 3.784, 6.518], [8.782, 3.549, 4.066], [10.431, 6.345, 1.05], [9.503, 8.62, 1.604], [5.059, 6.325, 2.595], [3.445, 3.482, 2.412], [10.178, 7.574, 6.228], [8.555, 0.426, 3.311], [5.037, 5.254, 0.393], [2.297, 0.455, 5.973], [1.118, 4.103, 4.511], [9.56, 10.178, 7.928], [3.387, 2.391, 10.091], [2.252, 5.954, 6.523], [10.299, 6.474, 3.49]]}}, "run_times": ["melt and quench on the learned potential PET-MAD-S 1.6 (with VASP's single points, to correct its pressure), 6 runs (99 to 101 atoms): 5,930 to 7,014 s each on 4 vCPUs (AMD EPYC).", "r²SCAN+rVV10 relaxation in VASP, 6 runs (99 to 101 atoms): 152 to 371 s each on 16 vCPUs (AMD EPYC, Intel Xeon).", "r²SCAN response to a field in VASP, 4 runs (99 to 101 atoms): 545 to 828 s each on 16 vCPUs (AMD EPYC).", "r²SCAN+rVV10 force constants in VASP, 4 runs (99 to 101 atoms): 332 to 773 s each on 16 vCPUs (AMD EPYC, Intel Xeon).", "r²SCAN+rVV10 elastic constants in VASP, 6 runs (99 to 101 atoms): 493 to 919 s each on 16 vCPUs (AMD EPYC).", "HSE06 levels in VASP, 4 runs (99 to 101 atoms): 78 to 121 s each on 16 vCPUs (AMD EPYC).", "r²SCAN optical spectrum in VASP, 4 runs (99 to 101 atoms): 357 to 488 s each on 16 vCPUs (AMD EPYC)."]}